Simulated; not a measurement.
{"formula": "C13H12F3NO2", "space_group": "P2_1", "property": "relaxed structure and formation energy", "method": {"name": "r²SCAN+rVV10", "program": "dft", "known_error": "On molecular and organic crystals with hydrogen in our tests, none with a Hubbard U, it put 14 formation energies 0.1 eV per atom below their measured enthalpies, and made volumes 5% too small, on average. Its competing phases and elements may have used any of our builds. Put on one zero, their energies agreed within 0.13 meV per atom in nine of ten, but about one magnetic run in fifty ended in another state."}, "notes": ["The hull is built from a list of measured and predicted phases of these elements, in the same method. Most of those were relaxed by a learned potential and then loosely by DFT, which in a few left the potential's cell as it was.", "The formation energy leaves out zero-point energy, which matters with so much hydrogen.", "The cohesive energy is relative to free atoms, and not to free molecules.", "An organic compound can lie far above the hull and still keep, since its bonds change only over high barriers.", "The groups are judged by their atoms' distances, and leave out bonds to metals.", "A label such as C1 counts that element's sites, in the structure's order.", "The formation energy is relative to graphite, H₂ molecules, O₂ molecules, N₂ molecules and F₂ molecules.", "Our list of phases has no other structure of this formula, so none was compared.", "In a crystal of molecules, the gap in r²SCAN+rVV10 was typically 35 to 45% narrower than by G₀W₀ in our tests."], "values": {"formation_energy_eV_per_atom": -0.388, "energy_above_hull_meV_per_atom": 261, "cohesive_energy_eV_per_atom": 4.95, "band_gap_eV": 3.57, "gap_is_direct": false, "least_direct_gap_eV": 3.66, "density_g_per_cm3": 1.56, "volume_Å3_per_atom": 9.29, "magnetic_order": "none", "covalent_groups_of_non_metals_per_formula_unit": {"C13H12F3NO2": 1}, "dimensions_of_bonding": 0, "is_polar": true, "nearest_neighbours_Å": {"C–H": 1.08, "C–O": 1.21, "C–N": 1.28, "C–F": 1.35, "C–C": 1.39}, "neighbours": {"C1": "3 F at 1.35 Å and 1 C at 1.50 Å", "C2": "2 H at 1.09 and 1.10 Å (107° apart) and 2 C at 1.50 and 1.53 Å (C–C–C 102°)", "C3, C5, C9, C10 and C11": "1 H at 1.08 Å and 2 C at 1.39 to 1.40 Å (C–C–C 120°)", "C4": "1 H at 1.09 Å and 3 C (1 at 1.50, 1 at 1.53 and 1 at 1.55 Å)", "C6": "1 N at 1.28 Å and 2 C at 1.46 and 1.50 Å", "C7": "3 C (2 at 1.40 and 1 at 1.46 Å)", "C8": "1 H at 1.09 Å, 1 N at 1.46 Å and 2 C at 1.52 and 1.55 Å", "C12": "3 H at 1.09 Å and 1 O at 1.45 Å", "C13": "2 O at 1.21 and 1.33 Å (124° apart) and 1 C at 1.52 Å", "H1, H2, H3, H4, H5, H6, H7, H8, H9, H10, H11 and H12": "1 C at 1.08 to 1.10 Å", "O1": "2 C at 1.33 and 1.45 Å (114° apart)", "O2": "1 C at 1.21 Å", "N": "2 C at 1.28 and 1.46 Å (110° apart)", "F1, F2 and F3": "1 C at 1.35 Å"}, "lowest_mixture_of_other_formulas": [{"formula": "C", "share_of_atoms": 0.403}, {"formula": "NH4HF2", "space_group": "Pmna", "share_of_atoms": 0.258, "formation_energy_eV_per_atom": -1.183, "structure_is_from": "the Materials Project"}, {"formula": "(H3O)F", "space_group": "Pnma", "share_of_atoms": 0.161, "formation_energy_eV_per_atom": -1.363, "structure_is_from": "the Materials Project"}, {"formula": "H2O", "space_group": "R-3", "share_of_atoms": 0.097, "formation_energy_eV_per_atom": -1.067, "structure_is_from": "the Materials Project"}, {"formula": "CH4", "space_group": "I-43m", "share_of_atoms": 0.081, "formation_energy_eV_per_atom": -0.258, "structure_is_from": "the Materials Project"}], "energy_above_that_mixture_meV_per_atom": 261}, "structure": {"cell": {"a": 7.989, "b": 5.316, "c": 13.57, "beta": 90.45}, "sites": [["C", "2a", 0.0302, 0, 0.1447], ["C", "2a", 0.149, 0.9932, 0.3184], ["C", "2a", 0.1844, 0.0714, 0.5352], ["C", "2a", 0.1829, 0.0323, 0.2083], ["C", "2a", 0.2137, 0.0911, 0.636], ["C", "2a", 0.227, 0.2235, 0.3639], ["C", "2a", 0.2482, 0.2523, 0.4706], ["C", "2a", 0.2531, 0.303, 0.2021], ["C", "2a", 0.3059, 0.2921, 0.6733], ["C", "2a", 0.3402, 0.455, 0.5089], ["C", "2a", 0.3677, 0.4748, 0.6095], ["C", "2a", 0.3804, 0.0627, 0.9274], ["C", "2a", 0.4241, 0.3111, 0.1535], ["H", "2a", 0.0152, 0.9854, 0.3352], ["H", "2a", 0.1132, 0.9134, 0.5066], ["H", "2a", 0.1648, 0.949, 0.6854], ["H", "2a", 0.1696, 0.4322, 0.1627], ["H", "2a", 0.2044, 0.8181, 0.3453], ["H", "2a", 0.2767, 0.8985, 0.1825], ["H", "2a", 0.2867, 0.0027, 0.874], ["H", "2a", 0.3303, 0.3104, 0.7515], ["H", "2a", 0.3673, 0.2616, 0.944], ["H", "2a", 0.3706, 0.947, 0.9933], ["H", "2a", 0.3919, 0.5926, 0.4586], ["H", "2a", 0.4379, 0.6325, 0.639], ["O", "2a", 0.4541, 0.5354, 0.1136], ["O", "2a", 0.4775, 0.6384, 0.8459], ["N", "2a", 0.2777, 0.3917, 0.3031], ["F", "2a", 0.0314, 0.2635, 0.8499], ["F", "2a", 0.0621, 0.0455, 0.0488], ["F", "2a", 0.0953, 0.6562, 0.8295]], "relaxed_in": "r²SCAN+rVV10", "before_relaxation": {"source": "a measured one from the Crystallography Open Database", "space_group": "P2_1", "cell": {"a": 8.12, "b": 5.424, "c": 13.99, "beta": 91.88}, "sites": [["C", "2a", 0.0409, 0, 0.1463], ["C", "2a", 0.1619, 0.9849, 0.3134], ["C", "2a", 0.1827, 0.0743, 0.5266], ["C", "2a", 0.1903, 0.0283, 0.2078], ["C", "2a", 0.205, 0.0971, 0.6255], ["C", "2a", 0.2341, 0.2162, 0.3582], ["C", "2a", 0.2495, 0.2502, 0.4639], ["C", "2a", 0.2609, 0.2972, 0.2035], ["C", "2a", 0.2936, 0.2997, 0.6638], ["C", "2a", 0.3385, 0.4476, 0.5049], ["C", "2a", 0.3585, 0.4702, 0.6028], ["C", "2a", 0.3809, 0.0609, 0.9175], ["C", "2a", 0.4294, 0.3106, 0.1583], ["H", "2a", 0.0431, 0.9692, 0.3259], ["H", "2a", 0.1218, 0.9387, 0.501], ["H", "2a", 0.1607, 0.9768, 0.6668], ["H", "2a", 0.1811, 0.4064, 0.1676], ["H", "2a", 0.2203, 0.8357, 0.337], ["H", "2a", 0.276, 0.9103, 0.1862], ["H", "2a", 0.2968, 0.0216, 0.868], ["H", "2a", 0.3082, 0.3183, 0.7311], ["H", "2a", 0.3669, 0.2316, 0.9387], ["H", "2a", 0.3693, 0.9494, 0.972], ["H", "2a", 0.3857, 0.5676, 0.4646], ["H", "2a", 0.4185, 0.6064, 0.6286], ["O", "2a", 0.4566, 0.5312, 0.1211], ["O", "2a", 0.4758, 0.6385, 0.8424], ["N", "2a", 0.2827, 0.3838, 0.3018], ["F", "2a", 0.0211, 0.2694, 0.8499], ["F", "2a", 0.0704, 0.0443, 0.0543], ["F", "2a", 0.0816, 0.6487, 0.8302]]}}, "measured": ["Measured at 93 K: a = 8.120 Å, b = 5.424 Å, c = 13.990 Å and β = 91.88° (Chem.Commun., 2012; COD 7107526). The relaxed volume is 6.4% smaller. In the measured cell, the relaxed fractional coordinates put every atom but H within 0.18 Å of its measured place, and every H within 0.34 Å. A measured place of H is often rough, above all where it was found with X-rays, which hardly see H and put it too near the atom that it is bonded to."], "notes_on_the_results": {"notes": ["DFT reaches this structure both by itself and after a learned potential has taken the relaxation's first steps. No distortion of lower symmetry was looked for, except any that an order of spins or orbitals brings, so the crystal may be unstable against one.", "Its volume ends 6% smaller than in the measured structure from which it began. The calculation leaves out thermal and zero-point expansion.", "The strongest bonds, judged by their lengths, form separate C₁₃H₁₂O₂NF₃ groups, and the shortest contact between those is H–H at 2.36 Å. Between atoms other than H it is F–F at 2.95 Å.", "No moments survive from a start with parallel spins.", "The band gap is indirect, from Γ to a point near k = (0, 0.4, 0.17). The least direct gap lies at a point near k = (0, 0.37, 0.08). Here k is in the reciprocal axes of the conventional cell."]}, "run_times": {"relaxation_and_ground_state": ["The learned potential PET-MAD, first guess at the structure, which DFT may not use (62 atoms): 36 s on 4 vCPUs (Intel Xeon).", "r²SCAN+rVV10 single point, 2 runs (62 atoms, 18 k-points, spin-polarised): 13 to 14 s each on 16 vCPUs (AMD EPYC).", "r²SCAN+rVV10 relaxation, 3 runs (62 atoms): from 23 s (12 k-points, 12 steps) to 71 s (18 k-points, 17 steps) on 16 vCPUs, summing to 1.9 min.", "r²SCAN+rVV10 single point with band energies, 2 runs (62 atoms, 18 k-points): 15 s (bands at 21 k-points) and 24 s (bands at 50 k-points) on 16 vCPUs (AMD EPYC).", "Together these used 51 vCPU-minutes."]}}